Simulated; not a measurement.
{"formula": "Y6Zn2In", "space_group": "Immm", "property": "orbital make-up of the electronic states", "method": {"name": "r²SCAN, with Löwdin's projections of the states", "program": "our DFT code", "known_error": "In our tests on 61 crystals, our DFT code and VASP agreed within 0.05 eV on a centre and 1 point on a share nine times in ten, but another choice of orbitals often changes a share by 10 to 60% of itself, and typically moves a centre by 0.1 eV, or by 0.3 for an early metal's d and 0.7 for a metal's p."}, "notes": ["Our DFT code projects the states on free atoms' orbitals, made orthogonal by Löwdin's method, and our own script averages over energy, so counts and shares are approximate.", "A shell's centre is the mean energy of the middle 80% of its filled states, over all its element's atoms, and its marks are the means around their 10% and 90% points. Its count includes its share of the bonds, so a formally empty shell has one too.", "In our tests against measurement (in arXiv:1505.05245 and arXiv:2007.11150), r²SCAN put the d states of Zn and Cd 1.6 to 3.2 eV too high.", "Energies are from the Fermi level, and states are counted down to −17 eV. A shell may have gaps between its marks, so its centre is a mean and needn't be a level. Weight in a distant band can pull a mark far out, and the centre too.", "Densities of states are of both spins, and are converged to about 5%, except beside narrow peaks and in dips. Those at the Fermi level are averaged over about 0.1 eV, so beside a steep edge they take in its tail.", "The rest of the states lies in shells that aren't named, such as most elements' outer s, or in no orbital, as between the atoms. Most metals' empty p shells aren't projected on, so their neighbours' counts and shares take in part of that weight.", "The d shell of Y is wide enough to take in part of the neighbours' states, so its weight in the filled states and at the Fermi level can be too high.", "These states are calculated without spin–orbit coupling, which would split In 5p."], "values": {"filled_shells": {"Y 4d": {"electrons_per_atom": 2.1, "centre_eV": -1.19, "lower_mark_eV": -3.9, "upper_mark_eV": -0.2}, "Zn 3d": {"electrons_per_atom": 9.9, "centre_eV": -7.15, "lower_mark_eV": -7.4, "upper_mark_eV": -7.0}, "In 5s": {"electrons_per_atom": 1.2, "centre_eV": -5.66, "lower_mark_eV": -6.5, "upper_mark_eV": -3.5}, "In 5p": {"electrons_per_atom": 2.8, "centre_eV": -1.67, "lower_mark_eV": -3.2, "upper_mark_eV": -0.5}}, "states_at_the_fermi_level_per_eV_per_atom": 0.76, "mean_states_per_eV_per_atom_in_ranges_from_the_fermi_level": {"−1.5 to 0 eV": 0.93, "−0.3 to 0 eV": 0.97, "0 to 0.3 eV": 0.78, "0 to 1.5 eV": 1.1}, "shares_at_the_fermi_level_percent": {"Y 4d": 78, "In 5p": 4, "the rest": 18}, "states_at_the_fermi_level_per_eV_per_atom_of_its_element": {"Y 4d": 0.89, "Zn 3d": 0.015, "In 5s": 0.024, "In 5p": 0.27}}, "structure": {"cell": {"a": 9.812, "b": 9.726, "c": 10.427}, "sites": [["Y", "8l", 0, 0.204, 0.1822], ["Y", "8m", 0.2978, 0, 0.236], ["Y", "8n", 0.3149, 0.2791, 0], ["Zn", "4e", 0.1405, 0, 0], ["Zn", "4i", 0, 0, 0.3801], ["In", "2b", 0, 0.5, 0.5], ["In", "2d", 0.5, 0, 0.5]], "relaxed_in": "r²SCAN", "starting_structure": "a calculated one from the Alexandria database"}, "ground_state": {"method": "r²SCAN", "program": "our DFT code", "energy_above_hull_meV_per_atom": 19, "magnetic_order": "none"}, "notes_on_the_results": {"notes": ["Within 1.5 eV of the Fermi level the density of states, per eV and atom and averaged over about 0.1 eV, is highest (1.32) at +1.15 eV. Within 1.5 eV of the Fermi level it is lowest (0.52) at the lower end of that range."]}, "run_times": {"this_property": ["Our DFT code, r²SCAN single point with density of states (18 atoms, 5×5×5 k-mesh, 10×10×10 k-mesh for the density of states): 74 s on 16 vCPUs (AMD EPYC)."]}}